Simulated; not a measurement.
{"film": "amorphous In–Ga–Zn oxide (In:Ga:Zn = 2:2:1)", "defect": "one added F", "series": "Added F atoms in amorphous In–Ga–Zn oxide (In:Ga:Zn = 2:2:1), from site to site", "method": "Plane-wave PAW DFT in our DFT code, at the one k-point (¼, ¼, ¼) and at the film's own fixed lattice. r²SCAN found the structures, with the middle of a smooth cutoff at 330 eV in the searches and then at 540 eV. HSE06, DD-PBE0 and HISS are single points at those structures, at 510 eV. DD-PBE0 has 1/ε∞ = 0.278 of exact exchange, by the film's calculated ε∞, and HISS is a double range-separated hybrid. An even number of electrons was relaxed without spin, and then tested for a lower magnetic state in r²SCAN, but not in the hybrids. \"HSE06, relaxed\" is no single point, but has each structure converged again in HSE06. At each charge DFT relaxed starting structures about the site. Where a first round of those gave a form of the wanted sort, with an even number of electrons, a learned potential proposed more. The lowest form of that sort was taken, which needn't be the lowest in the cell. Where hops were searched, it then settled, step by step, into any lower minimum that it reaches with its charge kept, either over less than 0.2 eV or, if that minimum is no hop away, by a way no higher than its lowest hop. The film wasn't annealed about it. Only the ion F⁻ was searched, between the film's atoms or in the place of an O that it pushes out. The first starts lay within about 3.5 Å of the chosen O, and were followed wherever they relaxed to. A formation energy has the Fermi level at the same method's conduction edge, counts F from ½F₂ at rest, and has Kumagai and Oba's correction for a charge's images. The edges are from a 2×2×2 mesh through Γ. Electrons that spread over more than a quarter of the atoms are the band's, and give no value. Atoms' charges and spins, lengths and harmonic wavenumbers are r²SCAN's, the last with all but the defect's own atoms held. A free energy adds the ideal gases, those atoms' modes and an O₂'s spin states, less the chosen O's three modes for each O of the film that those atoms include or replace, and no other change in the film's vibrations or edges. To see whether the glass itself had relaxed, each of r²SCAN's forms was undone and relaxed, which can miss a gain. A form one hop away wasn't, and may include one. It's the end of a hop that was recorded, and others may end lower. In, Ga and Zn count as bonded to O, F or N within 2.65, 2.35 and 2.5 Å, and to Cl within 0.35 more. Two anions are bonded within 2.1 Å, or 2.3 with Cl. A metal's count of O leaves out an added O₂. Its bond to O is broken or made if it passes that length by 0.15 Å on both sides. Coordinates are in Å from the middle of the defect's anions, or from the O that has most of a lone hole, as are a form's distances to the chosen site and to other forms. The film's change leaves out any atom that is added or taken out, with its bonds.", "film's_making": "The film is modelled by 8 cubic, periodic and stoichiometric cells of 168 atoms, with no surface and no hydrogen of their own. A learned potential cooled each from a melt, at 10 K/ps from 1,900 to 700 K, at no pressure. r²SCAN relaxed the cells to zero pressure, though a cube keeps a shear stress of about 1 GPa, and aged them: it put a vacancy (neutral, and +2) or a proton at each O, or a hydride beside each metal atom, relaxed, undid that and relaxed again, and kept any form that was over 0.04 eV lower with no O–O or metal–metal bond. A wider search can still find lower ones. A sputtered or ALD film isn't made so, and its structure may differ.", "known_errors": "At 30 sites of ten such defects in three compositions, r²SCAN's search was repeated with up to twice the starts and other random shakes. Of their 55 forms, 51 kept their energy within 0.05 eV. The other four differed by 0.3 to 0.5 eV (20 to 35% of r²SCAN's mean gap), two each way, so a search can miss a lower form. In cells four times as large, relaxed again in r²SCAN at the lower cutoff and with no new search, 55 formation energies moved by 0.13 eV, and 39 levels by 0.12 (root mean squares; both about 9% of that gap). Those of charged added O, of two holes and of two trapped electrons moved by up to 0.5. At the same structures, 16 r²SCAN levels differed in VASP by 0.04 eV, and 47 formation energies by 0.08 (root mean squares; 3 and 6% of that gap).", "lab_check": "No energy or level of this defect in an amorphous film was compared with a measurement, so those and their trends with composition are unchecked. In crystals, the enthalpies of making ZnF₂ and GaF₃ from their metals' oxides and F₂, with O₂ given off, were compared with measured ones, at 298 K and with r²SCAN's harmonic modes. HSE06's were 2.5% off (0.05 eV for each F; a root mean square), within our bar of 0.2 eV, r²SCAN's and DD-PBE0's 3%, and HISS's 6%. HSE06's gap of amorphous InGaZnO₄ is 21% under measured ones, and DD-PBE0's and HISS's are 8 to 9% over.", "cell": {"atoms": "In28 Ga28 Zn14 O98", "side_Å": 12.9, "film's_density_g/cm³": 5.88}, "site": "cell 2, site 91, an O that was chosen at random, apart from its cell's others", "cell's_gap_eV": {"r²SCAN": 1.3, "HSE06": 2.39, "DD-PBE0": 3.36, "HISS": 3.34, "HSE06, relaxed": 2.47}, "calculated_static_permittivity_in_the_correction": 12.5, "charges": [{"charge": "−1", "starting_structures": "54", "it_is": "a fluoride ion", "its_anions": [{"atom": "F", "its_metals_(and_how_many_O_each_has)": "Zn at 2.00 Å (3 O), In at 2.23 Å (4 O), In at 2.30 Å (5 O)", "Bader_charge_e": -0.8}], "from_the_chosen_site_Å": 7.6, "film's_change": {"furthest_move": "O by 2.42 Å", "move_over_0.5_Å": "2 O, 3 Zn and 3 In", "bonds_broken": "4 In–O, 1 Ga–O and 4 Zn–O", "bonds_made": "2 In–O, 1 Ga–O and 4 Zn–O"}, "atoms_within_3.5_Å_xyz": "F 0.00 0.00 0.00; Zn -0.94 -1.76 -0.04; In -1.96 1.05 -0.02; In 1.73 1.31 0.78; O 1.03 0.43 2.51; O -0.16 -0.20 -2.82; O -2.61 -0.90 -0.69; O -1.79 0.83 2.06; O -1.11 2.19 -1.54; Zn -0.53 -0.61 2.79; O 1.89 1.83 -1.36; O 2.88 -0.46 0.55; O -1.19 -2.12 1.81; Ga 0.48 3.04 -1.08; O 1.98 -1.64 -2.07; Ga 2.61 -2.01 -0.39; O 0.66 3.17 0.76; O -0.36 -3.26 -1.05; In 1.85 0.37 -2.89", "its_own_atoms'_wavenumbers_cm⁻¹": [367, 283, 234], "formation_energy_eV": {"r²SCAN": -3.82, "HSE06": -3.85, "DD-PBE0": -4.31, "HISS": -4.6, "HSE06, relaxed": -3.89}, "of_which_the_images'_correction_in_r²SCAN_eV": 0.04, "to_add_for_a_free_energy_eV": {"against": "1 bar of F₂"}}], "notes": ["At charge −1, this is the form into which it settled while its hops were searched, 0.04 eV under the first search's lowest in r²SCAN."], "note_on_the_runs": "A run of rough relaxations has up to four, with the time of all and the steps of the longest.", "run_times": ["rough r²SCAN relaxations of a search, in our DFT code, 18 runs (168 to 169 atoms): 74 to 959 s each on 4 vCPUs (AMD EPYC, Intel Xeon).", "relaxations with a learned potential, and not DFT (169 atoms): 7 s on one shared H100.", "r²SCAN relaxation and single point, in our DFT code, 5 runs (168 to 169 atoms): 152 to 591 s each on 8 vCPUs (AMD EPYC, AMD EPYC 9755, Intel Xeon).", "single points in HSE06, DD-PBE0, HISS, with the search for lower states, in our DFT code, 2 runs (169 atoms): 43 to 47 s each on one H100.", "HSE06 relaxation and single point, in our DFT code, 2 runs (169 atoms): 23 to 29 s each on one H100.", "r²SCAN force constants by finite differences, in our DFT code, 3 runs (168 to 169 atoms): 169 to 537 s each on 8 vCPUs (AMD EPYC, Intel Xeon).", "the molecule F₂ in each method, with its modes, in our DFT code (2 atoms): 147 s on 8 vCPUs (AMD EPYC).", "rough r²SCAN relaxations of a search, in our DFT code (168 atoms): 40 s on 8 vCPUs (AMD EPYC).", "single points in HSE06, DD-PBE0, HISS, with the search for lower states, in our DFT code (168 atoms): 48 s on one H200.", "HSE06 relaxation and single point, in our DFT code (168 atoms): 29 s on one H200.", "single points in r²SCAN, HSE06, DD-PBE0, HISS, with the search for lower states, in our DFT code (168 atoms): 144 s on one H200.", "single points in HSE06, with the search for lower states, in our DFT code (168 atoms): 38 s on one H200."]}